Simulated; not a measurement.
{"material": "LaRuSi3", "space_group": "I4mm (107)", "method": "Plane-wave PAW DFT in our DFT code, on a perfect, fully ordered crystal, which may really be disordered, or stable only at another pressure or temperature. The main method, r²SCAN, relaxed it at 0 K within its space group, and searched its primitive cell for a lower electronic or magnetic state. Its Fermi surface is in r²SCAN, PBEsol, LAK (the meta-GGA of Lebeda, Aschebrock and Kümmel), HSE06 and r²SCAN with spin–orbit coupling, all from that structure and any moments, with no further search. Spin–orbit coupling is left out unless it's named. The interpolated bands were cut into sheets at a row of energies, for a thermal mean at 295 K, and Chambers's formula was summed over the electrons' semiclassical orbits on them, without magnetic breakdown. Except in any section on phonons, the scattering isn't calculated. Every state is assumed to have either the same mean free path λ or the same relaxation time, whose size then cancels from the weak-field Hall coefficient.", "definitions": "The Hall tensor R is that of E = (R B) × J, and is negative for electrons. Its mean is a third of its trace. The Hall density is 1/|eR|, from that mean, and counts the carriers only for a single round pocket. ρλ is the resistivity times an equal path, and its mean is that of the mean conductivity. The Hall mobility is the size of the mean R over the mean resistivity, so in an anisotropic metal it mixes directions. It's left out where the anisotropy is extreme, or puts it above the mobility for every choice of axes. The ballistic conductance is per area of the named plane. x lies along a, y in the plane of a and b, and z at right angles to both.", "tests": "Our tests, as shares of a Hall tensor's largest component (or of 0.5e-10 m³/C, if that is more), for assumed scattering: in the main method, finer meshes and sheets moved about 4,000 metals' tensors at 0 K by a median 0.3%, about one in 100 by over 10%, and the worst by 56%. Our own sum over the triangles stands in for the orbits where the usual sheets failed, where ρλ differs over tenfold between directions, or where the tensors at 0 and 295 K lie very far apart. In PBEsol, VASP with BoltzTraP2 repeated 131 cells of up to 8 atoms within a median 2.5% for equal paths and 5% for equal times, though a tenth were over about 20% off, and the worst 73%. The finer settings moved the mean transverse magnetoresistance at 100 T nm by a median 0.3% of itself and up to 20%, where it's over 0.001%. HSE06's k-mesh is twice as coarse as the others', and neither it nor the phonons' meshes were tested.", "lab_check": "Our Hall coefficients missed their lab check, which was fixed beforehand for equal paths. In 15 nonmagnetic compounds at room temperature, two of them silicides and none an aluminide, the main method's differed from the measured ones by a median 59%, with one sign wrong, and 5 of 14 elements' signs were wrong too. For equal times the compounds' differed by 57%, with no sign wrong. With the phonons' own scattering they differed by 39%, with no sign wrong, in the 14 that gave a value. Most of the measurements are of films or were read off figures, and three doubtful ones were left out. Other studies of three of our worst misses, which we looked for only afterwards, differ from those used by up to tenfold and lie nearer to ours, so these figures may overstate our errors up to twofold.", "series": ["Crystals in I4mm with 1 La, 1+2 Si and 1 X in the primitive cell: Hall coefficients"], "doubts": ["Some of these results are doubtful; see the notes after them."], "with_the_phonons'_scattering": "Its phonons weren't calculated, so its stability is unchecked too.", "Hall_coefficient_at_295_K_for_assumed_scattering_1e-10_m3_C": {"r²SCAN": {"equal_mean_free_paths": {"field along a": 1.12, "field along c": 1.68, "mean": 1.3}, "equal_relaxation_times": {"field along a": 1.06, "field along c": 1.73, "mean": 1.29}}, "PBEsol": {"equal_mean_free_paths": {"field along a": 1.05, "field along c": 1.66, "mean": 1.25}, "equal_relaxation_times": {"field along a": 1.08, "field along c": 1.91, "mean": 1.35}}, "LAK": {"equal_mean_free_paths": {"field along a": 1.31, "field along c": 1.78, "mean": 1.47}, "equal_relaxation_times": {"field along a": 1.1, "field along c": 1.72, "mean": 1.31}}, "HSE06": {"equal_mean_free_paths": {"field along a": 1.02, "field along c": 1.84, "mean": 1.3}, "equal_relaxation_times": {"field along a": 0.852, "field along c": 1.82, "mean": 1.18}}, "r²SCAN with spin–orbit coupling": {"equal_mean_free_paths": {"field along a": 1.2, "field along c": 1.68, "mean": 1.36}, "equal_relaxation_times": {"field along a": 1.2, "field along c": 1.69, "mean": 1.36}}}, "its_mean_for_equal_paths": {"sign": "All 5 methods with a value have it positive, though they share that assumption.", "range_across_methods_1e-10_m3_C": 0.22, "as_percent_of_their_mean_size": 16.0}, "from_that_mean": {"r²SCAN": {"sign": "as of holes", "Hall_density_1e22_per_cm3": 4.78, "Hall_density_per_atom": 0.867, "Hall_mobility_for_each_nm_of_path_cm2_V_s": 0.77}, "PBEsol": {"sign": "as of holes", "Hall_density_1e22_per_cm3": 4.98, "Hall_density_per_atom": 0.903, "Hall_mobility_for_each_nm_of_path_cm2_V_s": 0.74}, "LAK": {"sign": "as of holes", "Hall_density_1e22_per_cm3": 4.25, "Hall_density_per_atom": 0.77, "Hall_mobility_for_each_nm_of_path_cm2_V_s": 0.866}, "HSE06": {"sign": "as of holes", "Hall_density_1e22_per_cm3": 4.82, "Hall_density_per_atom": 0.873, "Hall_mobility_for_each_nm_of_path_cm2_V_s": 0.751}, "r²SCAN with spin–orbit coupling": {"sign": "as of holes", "Hall_density_1e22_per_cm3": 4.6, "Hall_density_per_atom": 0.833, "Hall_mobility_for_each_nm_of_path_cm2_V_s": 0.8}}, "by_band_in_r²SCAN_for_equal_paths": {"about": "The bands near the Fermi level, upwards in energy, but for those with next to no part. Two that a screw axis sticks together on a face of the zone count as one.", "bands": [{"percent_of_the_conductivity": 24.8, "part_of_the_mean_Hall_coefficient_1e-10_m3_C": 1.56}, {"percent_of_the_conductivity": 64.7, "part_of_the_mean_Hall_coefficient_1e-10_m3_C": 1.85}, {"percent_of_the_conductivity": 10.5, "part_of_the_mean_Hall_coefficient_1e-10_m3_C": -2.1}]}, "magnetoresistance": {"about": "The rise of the resistivity in a field, in % and to no finer than 0.001, for equal paths. It depends only on the field times the path. A mean is over fields and currents along x, y and z. These values have no lab check.", "transverse_mean": {"r²SCAN": {"100 T nm": 0.53, "1000 T nm": 23.0}, "PBEsol": {"100 T nm": 0.55, "1000 T nm": 23.0}, "LAK": {"100 T nm": 0.52, "1000 T nm": 22.0}, "HSE06": {"100 T nm": 0.51, "1000 T nm": 22.0}, "r²SCAN with spin–orbit coupling": {"100 T nm": 0.53, "1000 T nm": 23.0}}, "longitudinal_mean": {"r²SCAN": {"100 T nm": 0.13, "1000 T nm": 4.9}, "PBEsol": {"100 T nm": 0.15, "1000 T nm": 5.6}, "LAK": {"100 T nm": 0.13, "1000 T nm": 4.7}, "HSE06": {"100 T nm": 0.15, "1000 T nm": 5.5}, "r²SCAN with spin–orbit coupling": {"100 T nm": 0.15, "1000 T nm": 5.0}}, "in_r²SCAN_at_100_T_nm": {"field along x": {"current along x": 0.17, "current along y": 0.62, "current along z": 0.6}, "field along y": {"current along x": 0.62, "current along y": 0.17, "current along z": 0.6}, "field along z": {"current along x": 0.36, "current along y": 0.36, "current along z": 0.061}}}, "Fermi_surface": {"r²SCAN": {"rho_lambda_1e-16_ohm_m2": {"along a": 20.7, "along c": 12.4, "mean": 16.9}, "mean_speed_1e5_m_s": 6.33, "ballistic_conductance_1e15_S_m2": {"(001)": 0.529, "(100)": 0.393, "(110)": 0.377, "(101)": 0.42, "(111)": 0.395}}, "PBEsol": {"rho_lambda_1e-16_ohm_m2": {"along a": 20.8, "along c": 12.4, "mean": 16.9}, "mean_speed_1e5_m_s": 5.95, "ballistic_conductance_1e15_S_m2": {"(001)": 0.531, "(100)": 0.392, "(110)": 0.378, "(101)": 0.42, "(111)": 0.396}}, "LAK": {"rho_lambda_1e-16_ohm_m2": {"along a": 20.6, "along c": 12.5, "mean": 17.0}, "mean_speed_1e5_m_s": 6.43, "ballistic_conductance_1e15_S_m2": {"(001)": 0.525, "(100)": 0.395, "(110)": 0.379, "(101)": 0.42, "(111)": 0.396}}, "HSE06": {"rho_lambda_1e-16_ohm_m2": {"along a": 21.1, "along c": 12.7, "mean": 17.3}, "mean_speed_1e5_m_s": 7.26, "ballistic_conductance_1e15_S_m2": {"(001)": 0.518, "(100)": 0.388, "(110)": 0.368, "(101)": 0.414, "(111)": 0.387}}, "r²SCAN with spin–orbit coupling": {"rho_lambda_1e-16_ohm_m2": {"along a": 20.8, "along c": 12.4, "mean": 17.0}, "mean_speed_1e5_m_s": 6.28, "ballistic_conductance_1e15_S_m2": {"(001)": 0.527, "(100)": 0.392, "(110)": 0.376, "(101)": 0.42, "(111)": 0.394}}}, "at_0_K": {"Hall_coefficient_1e-10_m3_C": {"r²SCAN": {"equal_mean_free_paths": {"field along a": 1.86, "field along c": 1.94, "mean": 1.89}, "equal_relaxation_times": {"field along a": 1.09, "field along c": 1.77, "mean": 1.32}}}, "largest_change_of_a_component_with_finer_meshes_and_sheets_in_r²SCAN": {"equal_mean_free_paths": {"1e-10_m3_C": 0.003, "percent_of_the_largest_component": 0.1}, "equal_relaxation_times": {"1e-10_m3_C": 0.003, "percent_of_the_largest_component": 0.2}}}, "copper_calculated_likewise": {"Hall_coefficient_at_295_K_1e-10_m3_C": {"with_the_phonons'_scattering": {"r²SCAN": -0.399, "PBEsol": -0.389, "RPBE": -0.477}, "equal_mean_free_paths": {"r²SCAN": -0.357, "PBEsol": -0.358, "LAK": -0.35, "HSE06": -0.375}, "equal_relaxation_times": {"r²SCAN": -0.452, "PBEsol": -0.453, "LAK": -0.444, "HSE06": -0.472}}, "transverse_magnetoresistance_at_100_T_nm_percent": {"r²SCAN": 0.027, "PBEsol": 0.027, "LAK": 0.027, "HSE06": 0.028}}, "structure_in_r²SCAN": {"conventional_cell": {"lengths_A": [4.2622, 4.2622, 9.9772], "angles_deg": [90.0, 90.0, 90.0]}, "primitive_vectors_A": [[-2.1311, 2.1311, 4.9886], [2.1311, -2.1311, 4.9886], [2.1311, 2.1311, -4.9886]], "fractional_sites": [["La", 0.0, 0.0, 0.0], ["Ru", 0.3432, 0.3432, 0.0], ["Si", 0.5806, 0.5806, 0.0], ["Si", 0.7382, 0.2382, 0.5], ["Si", 0.2382, 0.7382, 0.5]]}, "notes_on_the_results": {"doubts": ["In r²SCAN its bands' parts of the mean Hall coefficient for equal paths nearly cancel, so unequal scattering could change even its sign."]}, "run_times": ["r²SCAN relaxation of the crystal, with a search for lower electronic states, in our DFT code (5 atoms): 394 s on 32 vCPUs (Intel Xeon).", "r²SCAN Fermi sheets at 295 K, with their orbits in a magnetic field, in our DFT code (5 atoms): 99 s on 16 vCPUs (Intel Xeon).", "r²SCAN Fermi sheets at 0 K, with their orbits in a magnetic field, in our DFT code, 2 runs (5 atoms): 36 to 44 s each on 16 vCPUs (AMD EPYC, Intel Xeon).", "PBEsol Fermi sheets at 295 K, with their orbits in a magnetic field, in our DFT code (5 atoms): 46 s on 16 vCPUs (Intel Xeon).", "LAK Fermi sheets at 295 K, with their orbits in a magnetic field, in our DFT code (5 atoms): 138 s on 16 vCPUs (Intel Xeon).", "HSE06 Fermi sheets at 295 K, with their orbits in a magnetic field, in our DFT code (5 atoms): 99 s on 16 vCPUs (Intel Xeon).", "r²SCAN with spin–orbit coupling Fermi sheets at 295 K, with their orbits in a magnetic field, in our DFT code (5 atoms): 151 s on 16 vCPUs (Intel Xeon)."]}